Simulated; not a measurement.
{"formula": "C10H10BiN11", "space_group": "Cmc2_1", "property": "Bader charges", "method": {"name": "r²SCAN+rVV10, with Bader's analysis of the density", "program": "our DFT code", "known_error": "In our tests on over 100 crystals, our DFT code's and VASP's mean charges of an element differed by 0.01 e in the median, and by about 0.3 e at most, in perchlorates, where our DFT code's match a calculation with all the electrons."}, "notes": ["Sites are numbered by element in the order of the structure's list, and are given only where an element's atoms differ by 0.05 e or more.", "A Bader charge is not an oxidation state: in a salt it's usually smaller, and in an alloy it also counts how the atoms share the space.", "Our own script averages the atoms' charges, and gives any maximum of the density on a bond between two like atoms of a non-metal or metalloid to those atoms.", "The values leave out spin–orbit coupling.", "The remaining notes are on the crystal's structure and ground state.", "r²SCAN makes azides too stable beside N₂. So an azide can seem stable though the real one would release energy by giving off N₂.", "Without spin–orbit coupling, the gap in r²SCAN+rVV10 of a compound of Pb, Bi or Po can be far wider than the real one, as it is in PbTe and Bi₂Te₃.", "With spin–orbit coupling a gap in r²SCAN+rVV10 is usually too narrow, so it needn't be nearer the real one than the gap without."], "values": {"mean_charges_e": {"Bi": 1.88, "C": 0.2, "N": -0.43, "H": 0.09}, "charges_of_unlike_sites_e": {"C1": 0.54, "C2": 0.52, "C3": -0.02, "C4": -0.02, "C5": -0.04, "N1": -0.42, "N2": -0.23, "N3": -0.04, "N4": -0.43, "N5": -1.35, "N6": -0.21, "N7": -0.05}, "mean_basin_volumes_Å3": {"Bi": 19.9, "C": 10.9, "N": 14.3, "H": 6.3}}, "structure": {"cell": {"a": 21.804, "b": 10.509, "c": 6.215}, "sites": [["Bi", "4a", 0, 0.1356, 0.0114], ["C", "8b", 0.1076, 0.3088, 0.2732], ["C", "8b", 0.1466, 0.2693, 0.9347], ["C", "8b", 0.1609, 0.3703, 0.336], ["C", "8b", 0.2015, 0.3286, 0.9853], ["C", "8b", 0.2088, 0.3804, 0.1897], ["N", "4a", 0, 0.2605, 0.705], ["N", "4a", 0, 0.3743, 0.7362], ["N", "4a", 0, 0.4829, 0.7556], ["N", "8b", 0.0652, 0.0062, 0.8066], ["N", "8b", 0.1007, 0.2596, 0.0764], ["N", "8b", 0.115, 0.0209, 0.3766], ["N", "8b", 0.1628, 0.0489, 0.4377], ["H", "8b", 0.0695, 0.2971, 0.384], ["H", "8b", 0.1386, 0.2273, 0.7773], ["H", "8b", 0.1644, 0.4091, 0.4968], ["H", "8b", 0.238, 0.3349, 0.8678], ["H", "8b", 0.2513, 0.4277, 0.233]], "relaxed_in": "r²SCAN+rVV10", "starting_structure": "a measured one from the Crystallography Open Database"}, "ground_state": {"method": "r²SCAN+rVV10", "program": "our DFT code", "energy_above_hull_meV_per_atom": 345, "magnetic_order": "none"}, "run_times": {"this_property": ["Our DFT code, r²SCAN+rVV10 single point with Bader charges (64 atoms, 60 k-points): 61 s on 16 vCPUs (AMD EPYC)."]}}